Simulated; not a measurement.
{"material": "VIr on Si(111)", "family": "metallic compounds on silicon and germanium", "design": {"semiconductor": "Si", "face": "(111)", "contact": "VIr"}, "name": "VIr on Si(111)", "semiconductor": "Si", "semiconductor_face": "(111)", "contact": "VIr", "contact_structure": "relaxed from COD 2310206", "contact_space_group": "Cmmm", "spin": "none, so any magnetic order is left out", "terminating_element": null, "segregated_element": null, "method": "Periodic cells of alternating semiconductor and contact, each with two interfaces and its own orientation of the contact, which takes the strain. The learned potential PET-MAD chose each cell's endings and arrangement. Our DFT code then relaxed all but the semiconductor's middle in r²SCAN (PAW, 480 eV). A barrier joins r²SCAN's Fermi level to the bulk's HSE06 band edges through the electrostatic potential in that middle, with spin–orbit coupling in the valence edge. It and the interface energy are means of the cell's two interfaces. The interface energy is against the bulk semiconductor and the strained contact, whose strain energy is the learned potential's, at the chemical potentials given, which are in the middle of any range that is left free, and against the pure element for any added atoms. That with no reservoir has each cell at the potentials that favour it least, of those that the two crystals allow. A relaxation has settled once its forces are under 0.12 eV/Å and the next step promises under 0.03 eV, or once they are under 0.35 eV/Å and two steps have gained under 0.03 eV.", "check_against_measurements": {"summary": "This method failed its comparison with measurements on such contacts. Against published barriers of 12 compound contacts on Si and Ge, half of them sputtered nitrides and most with one reading, it was 0.30 eV off (root mean square). The difference between two contacts was 0.36 eV off, which is worse than the 0.26 eV of predicting none, and had the right sign in only 7 of 18 pairs that differ by 0.2 eV or more. Three of the nitrides, including the worst miss, had an amorphous layer at the interface, which the calculation lacks, but it fails without them too. SiGe and interface energies are unchecked. So these values are this method's, and aren't known to be a real contact's.", "properties": {}}, "notes": ["every interface is clean and at 0 K; the search lets the outer 3 to 4 Å of each crystal mix, which for a reactive metal can take up most or all of the contact, as that may be only 11 Å thick", "the search is short and can miss the lowest arrangement, and the barriers have no image lowering or band bending", "the k-mesh is shifted to leave out the zone's centre, so states at a band's very edge aren't sampled; a negative barrier means that the Fermi level lies in the band, and its size is rough", "VASP supplied the band edges' small steps from the k-mesh to the true extrema, and the spin–orbit shift"], "caution": "Some of these results are doubtful; see the notes after them.", "electron_barrier_eV": 0.68, "hole_barrier_eV": 0.44, "hse06_band_gap_eV": 1.12, "interface_energy_J_per_m2": 0.18, "interface_energy_with_no_reservoir_J_per_m2": 0.75, "values_are": "means over the cells", "cells_without_a_result": 0, "barrier_standard_error_eV": 0.08, "barrier_standard_error_is": "from the 0.14 eV by which such a contact's cells usually scatter", "chemical_potentials_against_the_elements_eV": {"Si": 0.0, "V": -0.61, "Ir": -0.61}, "cells": [{"contact_face": "(100)", "contact_strains_percent": [2.6, -0.9], "area_angstrom2": 76.9, "formula": "Ir40Si87V32", "electron_barrier_eV": 0.72, "hole_barrier_eV": 0.4, "interface_energy_J_per_m2": 0.13, "rough_electron_barriers_at_the_semiconductors_upper_and_lower_faces_from_the_field_in_its_middle_eV": [0.66, 0.79], "k_mesh": [4, 2, 1], "largest_force_eV_per_angstrom": 0.107, "relaxation_settled": true, "thickest_mixed_layer_angstrom": 0.0, "contact_atoms": 72, "contact_atoms_over_3.6_angstrom_from_the_semiconductors": 40, "structure_from_the_learned_potential": {"lattice_angstrom": [[0.0, 6.662, 0.0], [-11.539, 0.0, 0.0], [-2.918, 3.413, 35.277]], "species": ["Ir", "Ir", "Ir", "Ir", "Ir", "Ir", "Ir", "Ir", "V", "V", "V", "V", "V", "V", "V", "V", "Ir", "Ir", "Ir", "Ir", "Ir", "Ir", "Ir", "Ir", "Si", "Si", "Si", "Si", "Si", "Si", "Si", "Si", "Si", "Si", "Si", "Si", "Si", "Si", "Si", "Si", "Si", "Si", "Si", "Si", "Si", "Si", "Si", "Si", "Si", "Si", "Si", "Si", "Si", "Si", "Si", "Si", "Si", "Si", "Si", "Si", "Si", "Si", "Si", "Si", "Si", "Si", "Si", "Si", "Si", "Si", "Si", "Si", "Si", "Si", "Si", "Si", "Si", "Si", "Si", "Si", "Si", "Si", "Si", "Si", "Si", "Si", "Si", "Si", "Si", "Si", "Si", "Si", "Si", "Si", "Si", "Si", "Si", "Si", "Si", "Si", "Si", "Si", "Si", "Si", "Si", "Si", "Si", "Si", "Si", "Si", "Si", "Ir", "Ir", "Ir", "Ir", "Ir", "Ir", "Ir", "Ir", "V", "V", "V", "V", "V", "V", "V", "V", "Ir", "Ir", "Ir", "Ir", "Ir", "Ir", "Ir", "Ir", "V", "V", "V", "V", "V", "V", "V", "V", "Ir", "Ir", "Ir", "Ir", "Ir", "Ir", "Ir", "Ir", "V", "V", "V", "V", "V", "V", "V", "V"], "cartesian_positions_angstrom": [[-8.148, 1.879, -14.919], [-11.053, 1.877, -14.91], [-8.174, 4.719, -14.791], [-5.256, 1.868, -14.799], [-2.414, 1.866, -14.792], [-11.028, 4.719, -14.787], [-2.397, 4.743, -14.754], [-5.278, 4.742, -14.758], [-3.837, 6.614, -13.604], [-6.923, 0.028, -13.544], [-0.75, 0.029, -13.543], [-9.6, 0.054, -13.542], [-9.597, 3.032, -13.278], [-1.022, 3.219, -13.186], [-6.641, 3.217, -13.184], [-3.836, 3.28, -12.913], [-5.318, 1.325, -11.899], [-2.361, 1.328, -11.902], [-2.306, 5.215, -11.902], [-8.194, 4.903, -11.952], [-5.363, 5.212, -11.903], [-11.011, 4.906, -11.951], [-11.112, 2.041, -11.416], [-8.107, 2.039, -11.414], [-9.606, 0.103, -11.139], [-1.741, 3.258, -10.663], [-5.937, 3.258, -10.661], [-0.649, 6.586, -10.648], [-7.02, 6.583, -10.648], [-3.836, 6.562, -10.557], [-9.607, 3.632, -10.409], [-0.077, 6.661, -8.305], [-7.603, 6.659, -8.309], [-1.909, 3.323, -8.284], [-5.775, 3.322, -8.282], [-3.84, 6.652, -8.21], [-9.611, 3.387, -8.121], [-9.61, 1.091, -7.543], [-3.842, 4.425, -7.482], [-0.033, 4.466, -7.442], [-7.651, 4.466, -7.441], [-1.933, 1.127, -7.446], [-5.75, 1.126, -7.446], [-5.77, 1.11, -5.104], [-7.693, 4.442, -5.104], [-1.923, 1.11, -5.104], [-3.846, 4.442, -5.104], [-9.616, 1.11, -5.104], [0.0, 4.442, -5.104], [-3.846, 2.221, -4.318], [-5.77, 5.552, -4.318], [0.0, 2.221, -4.318], [-1.923, 5.552, -4.318], [-7.693, 2.221, -4.318], [-9.616, 5.552, -4.318], [-3.846, 2.221, -1.963], [-5.77, 5.552, -1.963], [0.0, 2.221, -1.963], [-1.923, 5.552, -1.963], [-7.693, 2.221, -1.963], [-9.616, 5.552, -1.963], [-1.923, 3.331, -1.178], [-3.846, 6.662, -1.178], [-9.616, 3.331, -1.178], [0.0, 6.662, -1.178], [-5.77, 3.331, -1.178], [-7.693, 6.662, -1.178], [-1.923, 3.331, 1.178], [-3.846, 6.662, 1.178], [-9.616, 3.331, 1.178], [0.0, 6.662, 1.178], [-5.77, 3.331, 1.178], [-7.693, 6.662, 1.178], [0.0, 4.442, 1.963], [-1.923, 1.11, 1.963], [-7.693, 4.442, 1.963], [-9.616, 1.11, 1.963], [-3.846, 4.442, 1.963], [-5.77, 1.11, 1.963], [0.0, 4.442, 4.318], [-1.923, 1.11, 4.318], [-7.693, 4.442, 4.318], [-9.616, 1.11, 4.318], [-3.846, 4.442, 4.318], [-5.77, 1.11, 4.318], [-9.616, 5.552, 5.104], [0.0, 2.221, 5.104], [-5.77, 5.552, 5.104], [-7.693, 2.221, 5.104], [-1.923, 5.552, 5.104], [-3.846, 2.221, 5.104], [-11.534, 2.231, 7.418], [-7.708, 2.233, 7.42], [-9.624, 5.572, 7.434], [-1.94, 5.583, 7.48], [-5.766, 5.589, 7.482], [-9.622, 3.354, 8.172], [-7.714, 6.691, 8.224], [-11.536, 6.69, 8.222], [-1.848, 3.374, 8.285], [-5.856, 3.381, 8.292], [-3.852, 2.255, 7.586], [-3.854, 0.042, 8.445], [-9.63, 3.393, 10.506], [-1.066, 3.403, 10.538], [-6.655, 3.406, 10.542], [-11.496, 6.735, 10.571], [-7.769, 6.737, 10.574], [-3.865, 3.42, 10.591], [-5.201, 6.743, 10.654], [-2.529, 6.743, 10.651], [-11.095, 2.012, 11.888], [-8.167, 2.014, 11.891], [-11.091, 4.792, 11.881], [-8.17, 4.792, 11.887], [-2.432, 4.792, 12.0], [-5.296, 4.793, 12.009], [-5.29, 2.029, 12.007], [-2.439, 2.029, 12.002], [-9.627, 6.734, 12.876], [-6.743, 6.74, 12.985], [-0.982, 6.739, 12.98], [-3.867, 6.742, 12.983], [-9.632, 3.405, 13.589], [-0.946, 3.406, 13.625], [-6.781, 3.406, 13.635], [-3.864, 3.408, 13.662], [-11.06, 1.488, 14.717], [-8.197, 1.484, 14.725], [-8.197, 5.322, 14.725], [-11.061, 5.322, 14.706], [-5.311, 5.318, 14.786], [-2.42, 5.318, 14.766], [-5.312, 1.488, 14.783], [-2.422, 1.493, 14.775], [-9.625, 3.406, 15.919], [-0.977, 3.403, 15.941], [-3.878, 3.406, 15.969], [-6.756, 3.411, 15.948], [-9.638, 6.733, 16.43], [-0.959, 6.734, 16.419], [-3.861, 6.733, 16.457], [-6.771, 6.732, 16.46], [-8.193, 1.972, 17.617], [-11.065, 1.972, 17.616], [-2.422, 1.968, 17.634], [-5.317, 1.966, 17.637], [-8.197, 4.833, 17.626], [-11.064, 4.827, 17.589], [-2.423, 4.83, 17.608], [-5.315, 4.837, 17.647], [-9.598, 6.752, 18.762], [-0.978, 6.749, 18.726], [-3.906, 6.751, 18.78], [-6.759, 6.745, 18.811], [-9.615, 3.374, 19.348], [-0.973, 3.376, 19.336], [-3.886, 3.374, 19.353], [-6.759, 3.381, 19.325]]}, "structure_relaxed_in_r2scan": {"lattice_angstrom": [[0.0, 6.662, 0.0], [-11.539, 0.0, 0.0], [-2.913, 3.453, 35.276]], "species": ["Ir", "Ir", "Ir", "Ir", "Ir", "Ir", "Ir", "Ir", "V", "V", "V", "V", "V", "V", "V", "V", "Ir", "Ir", "Ir", "Ir", "Ir", "Ir", "Ir", "Ir", "Si", "Si", "Si", "Si", "Si", "Si", "Si", "Si", "Si", "Si", "Si", "Si", "Si", "Si", "Si", "Si", "Si", "Si", "Si", "Si", "Si", "Si", "Si", "Si", "Si", "Si", "Si", "Si", "Si", "Si", "Si", "Si", "Si", "Si", "Si", "Si", "Si", "Si", "Si", "Si", "Si", "Si", "Si", "Si", "Si", "Si", "Si", "Si", "Si", "Si", "Si", "Si", "Si", "Si", "Si", "Si", "Si", "Si", "Si", "Si", "Si", "Si", "Si", "Si", "Si", "Si", "Si", "Si", "Si", "Si", "Si", "Si", "Si", "Si", "Si", "Si", "Si", "Si", "Si", "Si", "Si", "Si", "Si", "Si", "Si", "Si", "Si", "Ir", "Ir", "Ir", "Ir", "Ir", "Ir", "Ir", "Ir", "V", "V", "V", "V", "V", "V", "V", "V", "Ir", "Ir", "Ir", "Ir", "Ir", "Ir", "Ir", "Ir", "V", "V", "V", "V", "V", "V", "V", "V", "Ir", "Ir", "Ir", "Ir", "Ir", "Ir", "Ir", "Ir", "V", "V", "V", "V", "V", "V", "V", "V"], "cartesian_positions_angstrom": [[-8.153, 1.848, -14.838], [-11.057, 1.846, -14.828], [-8.183, 4.698, -14.792], [-5.259, 1.851, -14.766], [-2.419, 1.85, -14.758], [-11.025, 4.698, -14.784], [-2.391, 4.703, -14.728], [-5.287, 4.703, -14.735], [-3.838, 6.567, -13.577], [-6.876, -0.032, -13.52], [-0.797, -0.03, -13.512], [-9.603, 0.013, -13.582], [-9.602, 3.081, -13.234], [-1.006, 3.218, -13.19], [-6.671, 3.214, -13.194], [-3.84, 3.275, -12.903], [-5.307, 1.333, -11.908], [-2.375, 1.336, -11.908], [-2.314, 5.198, -11.867], [-8.211, 4.922, -11.966], [-5.36, 5.196, -11.871], [-10.999, 4.922, -11.964], [-11.11, 2.047, -11.401], [-8.11, 2.045, -11.397], [-9.608, 0.1, -11.183], [-1.728, 3.238, -10.632], [-5.951, 3.238, -10.635], [-0.666, 6.593, -10.635], [-7.01, 6.591, -10.637], [-3.839, 6.602, -10.549], [-9.609, 3.636, -10.41], [-0.087, 6.677, -8.311], [-7.598, 6.676, -8.313], [-1.9, 3.33, -8.271], [-5.786, 3.33, -8.272], [-3.842, 6.662, -8.222], [-9.612, 3.409, -8.123], [-9.612, 1.104, -7.557], [-3.844, 4.434, -7.491], [-0.032, 4.481, -7.439], [-7.654, 4.481, -7.439], [-1.938, 1.13, -7.441], [-5.748, 1.13, -7.442], [-5.77, 1.11, -5.104], [-7.693, 4.442, -5.104], [-1.923, 1.11, -5.104], [-3.846, 4.442, -5.104], [-9.616, 1.11, -5.104], [0.0, 4.442, -5.104], [-3.846, 2.221, -4.318], [-5.77, 5.552, -4.318], [0.0, 2.221, -4.318], [-1.923, 5.552, -4.318], [-7.693, 2.221, -4.318], [-9.616, 5.552, -4.318], [-3.846, 2.221, -1.963], [-5.77, 5.552, -1.963], [0.0, 2.221, -1.963], [-1.923, 5.552, -1.963], [-7.693, 2.221, -1.963], [-9.616, 5.552, -1.963], [-1.923, 3.331, -1.178], [-3.846, 6.662, -1.178], [-9.616, 3.331, -1.178], [0.0, 6.662, -1.178], [-5.77, 3.331, -1.178], [-7.693, 6.662, -1.178], [-1.923, 3.331, 1.178], [-3.846, 6.662, 1.178], [-9.616, 3.331, 1.178], [0.0, 6.662, 1.178], [-5.77, 3.331, 1.178], [-7.693, 6.662, 1.178], [0.0, 4.442, 1.963], [-1.923, 1.11, 1.963], [-7.693, 4.442, 1.963], [-9.616, 1.11, 1.963], [-3.846, 4.442, 1.963], [-5.77, 1.11, 1.963], [0.0, 4.442, 4.318], [-1.923, 1.11, 4.318], [-7.693, 4.442, 4.318], [-9.616, 1.11, 4.318], [-3.846, 4.442, 4.318], [-5.77, 1.11, 4.318], [-9.616, 5.552, 5.104], [0.0, 2.221, 5.104], [-5.77, 5.552, 5.104], [-7.693, 2.221, 5.104], [-1.923, 5.552, 5.104], [-3.846, 2.221, 5.104], [-11.535, 2.247, 7.415], [-7.703, 2.247, 7.417], [-9.62, 5.586, 7.454], [-1.941, 5.582, 7.473], [-5.76, 5.583, 7.475], [-9.62, 3.359, 8.189], [-7.686, 6.702, 8.234], [-11.555, 6.702, 8.23], [-1.85, 3.38, 8.294], [-5.849, 3.382, 8.301], [-3.851, 2.266, 7.58], [-3.85, 0.045, 8.439], [-9.63, 3.382, 10.51], [-1.064, 3.393, 10.529], [-6.658, 3.396, 10.532], [-11.477, 6.723, 10.585], [-7.782, 6.723, 10.591], [-3.867, 3.408, 10.536], [-5.149, 6.73, 10.684], [-2.568, 6.732, 10.677], [-11.098, 2.002, 11.883], [-8.164, 2.003, 11.886], [-11.094, 4.783, 11.875], [-8.168, 4.784, 11.881], [-2.435, 4.772, 11.991], [-5.293, 4.772, 11.999], [-5.285, 2.03, 11.998], [-2.443, 2.031, 11.994], [-9.629, 6.722, 12.909], [-6.746, 6.726, 12.996], [-0.979, 6.727, 12.99], [-3.865, 6.728, 12.995], [-9.632, 3.395, 13.579], [-0.945, 3.397, 13.622], [-6.78, 3.396, 13.631], [-3.862, 3.402, 13.648], [-11.065, 1.482, 14.719], [-8.195, 1.48, 14.726], [-8.195, 5.314, 14.73], [-11.066, 5.316, 14.716], [-5.309, 5.315, 14.777], [-2.422, 5.317, 14.764], [-5.308, 1.483, 14.774], [-2.424, 1.485, 14.769], [-9.621, 3.393, 15.921], [-0.974, 3.39, 15.947], [-3.877, 3.396, 15.978], [-6.755, 3.397, 15.958], [-9.629, 6.734, 16.438], [-0.964, 6.732, 16.423], [-3.866, 6.735, 16.467], [-6.76, 6.74, 16.472], [-8.194, 1.967, 17.648], [-11.066, 1.962, 17.643], [-2.427, 1.964, 17.66], [-5.312, 1.97, 17.665], [-8.191, 4.842, 17.635], [-11.066, 4.83, 17.608], [-2.425, 4.83, 17.628], [-5.312, 4.842, 17.653], [-9.614, 6.74, 18.76], [-0.98, 6.736, 18.729], [-3.888, 6.742, 18.784], [-6.75, 6.739, 18.814], [-9.61, 3.403, 19.378], [-0.974, 3.396, 19.33], [-3.889, 3.402, 19.391], [-6.755, 3.401, 19.358]]}}, {"contact_face": "(001)", "contact_strains_percent": [0.4, -0.9], "area_angstrom2": 76.9, "formula": "Ir40Si87V32", "electron_barrier_eV": 0.7, "hole_barrier_eV": 0.41, "interface_energy_J_per_m2": 0.38, "rough_electron_barriers_at_the_semiconductors_upper_and_lower_faces_from_the_field_in_its_middle_eV": [0.78, 0.63], "k_mesh": [4, 2, 1], "largest_force_eV_per_angstrom": 0.073, "relaxation_settled": true, "thickest_mixed_layer_angstrom": 0.0, "contact_atoms": 72, "contact_atoms_over_3.6_angstrom_from_the_semiconductors": 40, "structure_from_the_learned_potential": {"lattice_angstrom": [[0.0, 6.662, 0.0], [-11.539, 0.0, 0.0], [0.684, 3.409, 35.048]], "species": ["Ir", "Ir", "Ir", "Ir", "Ir", "Ir", "Ir", "Ir", "V", "V", "V", "V", "V", "V", "V", "V", "Ir", "Ir", "Ir", "Ir", "Ir", "Ir", "Ir", "Ir", "Si", "Si", "Si", "Si", "Si", "Si", "Si", "Si", "Si", "Si", "Si", "Si", "Si", "Si", "Si", "Si", "Si", "Si", "Si", "Si", "Si", "Si", "Si", "Si", "Si", "Si", "Si", "Si", "Si", "Si", "Si", "Si", "Si", "Si", "Si", "Si", "Si", "Si", "Si", "Si", "Si", "Si", "Si", "Si", "Si", "Si", "Si", "Si", "Si", "Si", "Si", "Si", "Si", "Si", "Si", "Si", "Si", "Si", "Si", "Si", "Si", "Si", "Si", "Si", "Si", "Si", "Si", "Si", "Si", "Si", "Si", "Si", "Si", "Si", "Si", "Si", "Si", "Si", "Si", "Si", "Si", "Si", "Si", "Si", "Si", "Si", "Si", "Ir", "Ir", "Ir", "Ir", "Ir", "Ir", "Ir", "Ir", "V", "V", "V", "V", "V", "V", "V", "V", "Ir", "Ir", "Ir", "Ir", "Ir", "Ir", "Ir", "Ir", "V", "V", "V", "V", "V", "V", "V", "V", "Ir", "Ir", "Ir", "Ir", "Ir", "Ir", "Ir", "Ir", "V", "V", "V", "V", "V", "V", "V", "V"], "cartesian_positions_angstrom": [[-2.126, 1.847, -14.697], [-5.048, 1.407, -14.71], [-10.784, 1.418, -14.701], [-7.917, 1.856, -14.7], [-10.779, 5.157, -14.7], [-2.123, 4.718, -14.704], [-5.058, 5.166, -14.712], [-7.918, 4.722, -14.708], [-3.393, -0.061, -13.482], [-0.904, -0.055, -13.457], [-9.645, 3.29, -13.36], [-6.191, 3.289, -13.366], [-9.109, -0.038, -13.345], [-6.747, -0.041, -13.352], [-3.756, 3.291, -13.34], [-0.526, 3.296, -13.227], [-10.784, 5.183, -11.806], [-5.038, 5.186, -11.804], [-7.91, 4.719, -11.817], [-7.918, 1.865, -11.788], [-10.793, 1.41, -11.806], [-5.046, 1.387, -11.818], [-2.135, 5.181, -11.656], [-2.143, 1.407, -11.708], [-3.587, 3.282, -10.881], [-9.7, 3.299, -10.669], [-9.116, -0.041, -10.703], [-6.176, 3.287, -10.65], [-0.961, 3.265, -10.646], [-6.7, -0.052, -10.658], [-0.622, -0.035, -10.413], [-3.638, -0.025, -10.425], [-9.61, 1.103, -7.515], [-9.614, 3.328, -8.289], [-5.796, 3.315, -8.291], [-1.816, 3.303, -8.34], [-7.675, 6.609, -8.378], [-0.062, 6.644, -8.15], [-3.837, 6.653, -8.126], [-3.81, 4.388, -7.514], [-7.694, 4.426, -7.476], [-5.801, 1.111, -7.464], [-11.514, 4.424, -7.426], [-1.93, 1.141, -7.41], [-5.77, 1.11, -5.104], [-7.693, 4.442, -5.104], [-1.923, 1.11, -5.104], [-3.846, 4.442, -5.104], [-9.616, 1.11, -5.104], [0.0, 4.442, -5.104], [-3.846, 2.221, -4.318], [-5.77, 5.552, -4.318], [0.0, 2.221, -4.318], [-1.923, 5.552, -4.318], [-7.693, 2.221, -4.318], [-9.616, 5.552, -4.318], [-3.846, 2.221, -1.963], [-5.77, 5.552, -1.963], [0.0, 2.221, -1.963], [-1.923, 5.552, -1.963], [-7.693, 2.221, -1.963], [-9.616, 5.552, -1.963], [-1.923, 3.331, -1.178], [-3.846, 6.662, -1.178], [-9.616, 3.331, -1.178], [0.0, 6.662, -1.178], [-5.77, 3.331, -1.178], [-7.693, 6.662, -1.178], [-1.923, 3.331, 1.178], [-3.846, 6.662, 1.178], [-9.616, 3.331, 1.178], [0.0, 6.662, 1.178], [-5.77, 3.331, 1.178], [-7.693, 6.662, 1.178], [0.0, 4.442, 1.963], [-1.923, 1.11, 1.963], [-7.693, 4.442, 1.963], [-9.616, 1.11, 1.963], [-3.846, 4.442, 1.963], [-5.77, 1.11, 1.963], [0.0, 4.442, 4.318], [-1.923, 1.11, 4.318], [-7.693, 4.442, 4.318], [-9.616, 1.11, 4.318], [-3.846, 4.442, 4.318], [-5.77, 1.11, 4.318], [-9.616, 5.552, 5.104], [0.0, 2.221, 5.104], [-5.77, 5.552, 5.104], [-7.693, 2.221, 5.104], [-1.923, 5.552, 5.104], [-3.846, 2.221, 5.104], [-7.674, 2.196, 7.43], [-9.61, 5.545, 7.439], [-1.96, 5.534, 7.446], [-3.843, 2.197, 7.452], [-5.766, 5.578, 7.506], [-11.545, 2.251, 7.523], [-0.024, 6.642, 8.142], [-5.764, 3.332, 8.182], [-9.539, 3.335, 8.244], [-7.73, 0.004, 8.279], [-1.988, 3.345, 8.317], [-3.816, 0.009, 8.327], [-0.107, 6.566, 10.45], [-8.964, 3.367, 10.551], [-5.778, 3.362, 10.517], [-8.044, 6.694, 10.648], [-2.564, 3.372, 10.667], [-3.567, 6.689, 10.736], [-0.012, 3.291, 10.937], [-10.061, 1.355, 11.5], [-10.163, 5.131, 11.805], [-7.278, 1.937, 11.814], [-7.338, 4.762, 11.798], [-1.461, 1.432, 11.83], [-1.506, 5.254, 11.883], [-4.291, 1.975, 11.894], [-4.316, 4.748, 11.893], [-5.713, 6.686, 12.981], [-8.733, 0.054, 13.284], [-8.792, 3.295, 13.316], [-0.163, 3.341, 13.354], [-3.234, 6.693, 13.355], [-2.602, 3.347, 13.387], [-11.295, 0.121, 13.474], [-5.968, 3.361, 13.477], [-7.208, 5.24, 14.694], [-1.461, 5.264, 14.734], [-4.327, 4.818, 14.73], [-1.482, 1.471, 14.748], [-7.2, 1.468, 14.714], [-4.337, 1.899, 14.739], [-10.116, 4.858, 14.745], [-10.132, 1.915, 14.828], [-8.923, 6.695, 16.128], [-0.296, 3.379, 16.13], [-3.176, 6.688, 16.165], [-6.045, 3.366, 16.156], [-5.522, 6.685, 16.086], [-8.385, 3.37, 16.117], [-11.29, 6.691, 16.183], [-2.651, 3.368, 16.156], [-7.222, 5.264, 17.526], [-10.105, 1.932, 17.56], [-1.463, 5.263, 17.554], [-4.348, 1.914, 17.539], [-7.219, 1.468, 17.525], [-10.103, 4.798, 17.539], [-1.46, 1.469, 17.548], [-4.347, 4.807, 17.542], [-8.934, 6.695, 18.91], [-0.278, 3.367, 18.927], [-3.169, 6.696, 18.966], [-6.062, 3.367, 18.918], [-5.521, 6.696, 18.928], [-8.4, 3.37, 18.942], [-11.278, 6.694, 18.947], [-2.641, 3.363, 18.924]]}, "structure_relaxed_in_r2scan": {"lattice_angstrom": [[0.0, 6.662, 0.0], [-11.539, 0.0, 0.0], [0.868, 3.421, 35.13]], "species": ["Ir", "Ir", "Ir", "Ir", "Ir", "Ir", "Ir", "Ir", "V", "V", "V", "V", "V", "V", "V", "V", "Ir", "Ir", "Ir", "Ir", "Ir", "Ir", "Ir", "Ir", "Si", "Si", "Si", "Si", "Si", "Si", "Si", "Si", "Si", "Si", "Si", "Si", "Si", "Si", "Si", "Si", "Si", "Si", "Si", "Si", "Si", "Si", "Si", "Si", "Si", "Si", "Si", "Si", "Si", "Si", "Si", "Si", "Si", "Si", "Si", "Si", "Si", "Si", "Si", "Si", "Si", "Si", "Si", "Si", "Si", "Si", "Si", "Si", "Si", "Si", "Si", "Si", "Si", "Si", "Si", "Si", "Si", "Si", "Si", "Si", "Si", "Si", "Si", "Si", "Si", "Si", "Si", "Si", "Si", "Si", "Si", "Si", "Si", "Si", "Si", "Si", "Si", "Si", "Si", "Si", "Si", "Si", "Si", "Si", "Si", "Si", "Si", "Ir", "Ir", "Ir", "Ir", "Ir", "Ir", "Ir", "Ir", "V", "V", "V", "V", "V", "V", "V", "V", "Ir", "Ir", "Ir", "Ir", "Ir", "Ir", "Ir", "Ir", "V", "V", "V", "V", "V", "V", "V", "V", "Ir", "Ir", "Ir", "Ir", "Ir", "Ir", "Ir", "Ir", "V", "V", "V", "V", "V", "V", "V", "V"], "cartesian_positions_angstrom": [[-2.334, 1.865, -14.759], [-5.249, 1.422, -14.762], [-11.017, 1.442, -14.757], [-8.119, 1.88, -14.76], [-11.015, 5.188, -14.749], [-2.333, 4.753, -14.767], [-5.255, 5.206, -14.765], [-8.12, 4.752, -14.757], [-3.565, -0.031, -13.457], [-1.179, -0.026, -13.458], [-9.838, 3.316, -13.388], [-6.412, 3.318, -13.404], [-9.323, -0.011, -13.454], [-6.95, -0.01, -13.378], [-3.987, 3.317, -13.454], [-0.669, 3.318, -13.292], [-11.014, 5.179, -11.847], [-5.246, 5.213, -11.845], [-8.1, 4.736, -11.856], [-8.107, 1.904, -11.841], [-11.024, 1.466, -11.842], [-5.25, 1.414, -11.857], [-2.336, 5.212, -11.658], [-2.339, 1.422, -11.696], [-3.797, 3.311, -11.044], [-9.838, 3.328, -10.679], [-9.312, -0.011, -10.916], [-6.376, 3.31, -10.652], [-1.158, 3.295, -10.616], [-6.885, -0.023, -10.621], [-0.778, -0.016, -10.418], [-3.851, 0.001, -10.447], [-9.61, 1.099, -7.564], [-9.631, 3.341, -8.313], [-5.837, 3.318, -8.324], [-1.795, 3.326, -8.303], [-7.601, 6.638, -8.332], [-0.089, 6.651, -8.188], [-3.859, 6.665, -8.143], [-3.831, 4.391, -7.541], [-7.704, 4.441, -7.471], [-5.784, 1.133, -7.426], [-11.509, 4.441, -7.415], [-1.938, 1.143, -7.41], [-5.77, 1.11, -5.104], [-7.693, 4.442, -5.104], [-1.923, 1.11, -5.104], [-3.846, 4.442, -5.104], [-9.616, 1.11, -5.104], [0.0, 4.442, -5.104], [-3.846, 2.221, -4.318], [-5.77, 5.552, -4.318], [0.0, 2.221, -4.318], [-1.923, 5.552, -4.318], [-7.693, 2.221, -4.318], [-9.616, 5.552, -4.318], [-3.846, 2.221, -1.963], [-5.77, 5.552, -1.963], [0.0, 2.221, -1.963], [-1.923, 5.552, -1.963], [-7.693, 2.221, -1.963], [-9.616, 5.552, -1.963], [-1.923, 3.331, -1.178], [-3.846, 6.662, -1.178], [-9.616, 3.331, -1.178], [0.0, 6.662, -1.178], [-5.77, 3.331, -1.178], [-7.693, 6.662, -1.178], [-1.923, 3.331, 1.178], [-3.846, 6.662, 1.178], [-9.616, 3.331, 1.178], [0.0, 6.662, 1.178], [-5.77, 3.331, 1.178], [-7.693, 6.662, 1.178], [0.0, 4.442, 1.963], [-1.923, 1.11, 1.963], [-7.693, 4.442, 1.963], [-9.616, 1.11, 1.963], [-3.846, 4.442, 1.963], [-5.77, 1.11, 1.963], [0.0, 4.442, 4.318], [-1.923, 1.11, 4.318], [-7.693, 4.442, 4.318], [-9.616, 1.11, 4.318], [-3.846, 4.442, 4.318], [-5.77, 1.11, 4.318], [-9.616, 5.552, 5.104], [0.0, 2.221, 5.104], [-5.77, 5.552, 5.104], [-7.693, 2.221, 5.104], [-1.923, 5.552, 5.104], [-3.846, 2.221, 5.104], [-7.668, 2.189, 7.429], [-9.595, 5.529, 7.452], [-1.956, 5.526, 7.44], [-3.853, 2.185, 7.441], [-5.732, 5.565, 7.489], [-11.563, 2.229, 7.539], [-0.018, 6.612, 8.161], [-5.758, 3.326, 8.187], [-9.546, 3.301, 8.251], [-7.687, -0.016, 8.244], [-2.022, 3.337, 8.314], [-3.798, 0.004, 8.336], [-0.112, 6.494, 10.468], [-8.994, 3.366, 10.556], [-5.782, 3.371, 10.501], [-7.872, 6.722, 10.591], [-2.617, 3.426, 10.633], [-3.498, 6.716, 10.718], [-0.087, 3.265, 11.052], [-9.922, 1.206, 11.311], [-10.248, 4.965, 11.94], [-7.198, 1.945, 11.84], [-7.397, 4.746, 11.762], [-1.392, 1.481, 11.877], [-1.552, 5.295, 11.895], [-4.264, 2.016, 11.867], [-4.362, 4.797, 11.886], [-5.78, 6.709, 12.958], [-8.771, 0.109, 13.24], [-8.807, 3.281, 13.311], [-0.269, 3.433, 13.488], [-3.276, 6.737, 13.36], [-2.664, 3.386, 13.365], [-11.252, 0.218, 13.384], [-5.929, 3.405, 13.433], [-7.244, 5.236, 14.663], [-1.462, 5.327, 14.743], [-4.339, 4.852, 14.742], [-1.502, 1.509, 14.746], [-7.219, 1.488, 14.71], [-4.358, 1.948, 14.744], [-10.114, 4.919, 14.764], [-10.143, 1.978, 14.829], [-8.965, 6.744, 16.15], [-0.307, 3.424, 16.144], [-3.198, 6.728, 16.176], [-6.076, 3.394, 16.183], [-5.528, 6.717, 16.096], [-8.383, 3.403, 16.155], [-11.309, 6.743, 16.19], [-2.652, 3.412, 16.167], [-7.242, 5.296, 17.533], [-10.122, 1.967, 17.585], [-1.476, 5.309, 17.561], [-4.364, 1.952, 17.548], [-7.238, 1.507, 17.545], [-10.123, 4.852, 17.554], [-1.48, 1.508, 17.555], [-4.365, 4.845, 17.553], [-8.964, 6.734, 18.954], [-0.32, 3.405, 18.909], [-3.203, 6.734, 18.982], [-6.092, 3.403, 18.923], [-5.52, 6.733, 18.955], [-8.425, 3.407, 18.981], [-11.278, 6.737, 18.975], [-2.646, 3.404, 18.925]]}}, {"contact_face": "(010)", "contact_strains_percent": [-0.2, -4.5], "area_angstrom2": 76.9, "formula": "Ir51Si90V40", "electron_barrier_eV": 0.6, "hole_barrier_eV": 0.52, "interface_energy_J_per_m2": 0.04, "rough_electron_barriers_at_the_semiconductors_upper_and_lower_faces_from_the_field_in_its_middle_eV": [0.71, 0.49], "depth_of_the_deepest_atom_whose_bonding_differs_from_the_bulks_angstrom": 4.3, "k_mesh": [4, 4, 1], "largest_force_eV_per_angstrom": 0.102, "relaxation_settled": true, "thickest_mixed_layer_angstrom": 1.7, "contact_atoms": 91, "contact_atoms_over_3.6_angstrom_from_the_semiconductors": 52, "structure_from_the_learned_potential": {"lattice_angstrom": [[-7.693, 0.0, 0.0], [1.923, -9.993, 0.0], [0.081, -4.251, 38.772]], "species": ["V", "V", "V", "V", "V", "V", "V", "V", "V", "V", "Ir", "Ir", "Ir", "Ir", "Ir", "Ir", "Ir", "Ir", "Ir", "Ir", "Si", "Si", "Si", "Si", "Si", "Si", "Si", "Si", "Si", "Ir", "Ir", "Si", "Si", "Si", "Si", "Si", "Si", "Si", "Si", "Si", "Si", "Si", "Si", "Si", "Si", "Si", "Si", "Si", "Si", "Si", "Si", "Si", "Si", "Si", "Si", "Si", "Si", "Si", "Si", "Si", "Si", "Si", "Si", "Si", "Si", "Si", "Si", "Si", "Si", "Si", "Si", "Si", "Si", "Si", "Si", "Si", "Si", "Si", "Si", "Si", "Si", "Si", "Si", "Si", "Si", "Si", "Si", "Si", "Si", "Si", "Si", "Si", "Si", "Si", "Si", "Si", "Si", "Si", "Si", "Si", "Si", "Si", "Si", "Si", "Si", "Si", "Si", "Si", "Si", "Si", "Si", "Ir", "Ir", "Ir", "Ir", "Ir", "Ir", "Si", "Ir", "Ir", "Ir", "V", "V", "V", "V", "V", "V", "V", "V", "V", "V", "Ir", "Ir", "Ir", "Ir", "Ir", "Ir", "Ir", "Ir", "Ir", "Ir", "V", "V", "V", "V", "V", "V", "V", "V", "V", "V", "Ir", "Ir", "Ir", "Ir", "Ir", "Ir", "Ir", "Ir", "Ir", "Ir", "V", "V", "V", "V", "V", "V", "V", "V", "V", "V", "Ir", "Ir", "Ir", "Ir", "Ir", "Ir", "Ir", "Ir", "Ir", "Ir"], "cartesian_positions_angstrom": [[-1.752, -0.217, -14.26], [-4.124, -2.418, -14.236], [-6.119, -0.332, -14.223], [-1.908, -8.166, -14.151], [-1.725, -4.519, -14.149], [0.058, -2.408, -14.174], [-4.02, -6.505, -14.103], [1.778, -8.295, -14.139], [-6.11, -4.487, -14.143], [-0.016, -6.411, -14.078], [-3.908, -0.363, -12.693], [-2.033, -2.366, -12.505], [-0.111, -0.36, -12.285], [-5.821, -2.411, -12.34], [-3.928, -4.38, -12.607], [-3.937, -8.377, -12.311], [-0.074, -8.387, -12.18], [-2.025, -6.345, -12.087], [-0.076, -4.404, -12.06], [-5.82, -6.373, -11.969], [-5.686, -0.538, -11.036], [-1.996, -8.479, -10.912], [-0.149, -2.309, -10.935], [-2.364, -0.632, -10.796], [-2.273, -4.17, -10.891], [-5.795, -8.436, -10.7], [-5.547, -4.235, -10.829], [-3.874, -6.452, -10.578], [-0.109, -6.4, -10.612], [-0.454, -0.314, -9.364], [-3.685, -8.903, -9.391], [-3.682, -0.278, -8.566], [-2.138, -3.779, -8.52], [-5.628, -3.715, -8.512], [-3.876, -6.805, -8.244], [-0.038, -6.837, -8.26], [-0.058, -2.752, -8.631], [0.074, -9.135, -7.595], [-3.854, -2.419, -7.569], [-5.808, -5.766, -7.434], [-1.951, -5.797, -7.414], [-3.783, -9.665, -7.233], [0.102, -0.986, -7.128], [0.0, -2.221, -5.104], [0.0, -8.883, -5.104], [-3.846, -2.221, -5.104], [-3.846, -8.883, -5.104], [-5.77, -5.552, -5.104], [-1.923, -5.552, -5.104], [-5.77, -1.11, -4.318], [-5.77, -7.773, -4.318], [-1.923, -1.11, -4.318], [-1.923, -7.773, -4.318], [-3.846, -4.442, -4.318], [0.0, -4.442, -4.318], [-5.77, -1.11, -1.963], [-5.77, -7.773, -1.963], [-1.923, -1.11, -1.963], [-1.923, -7.773, -1.963], [-3.846, -4.442, -1.963], [0.0, -4.442, -1.963], [-3.846, 0.0, -1.178], [-3.846, -6.662, -1.178], [0.0, 0.0, -1.178], [0.0, -6.662, -1.178], [-1.923, -3.331, -1.178], [-5.77, -3.331, -1.178], [-3.846, 0.0, 1.178], [-3.846, -6.662, 1.178], [0.0, 0.0, 1.178], [0.0, -6.662, 1.178], [-1.923, -3.331, 1.178], [-5.77, -3.331, 1.178], [0.0, -8.883, 1.963], [-1.923, -5.552, 1.963], [-3.846, -8.883, 1.963], [-5.77, -5.552, 1.963], [0.0, -2.221, 1.963], [-3.846, -2.221, 1.963], [0.0, -8.883, 4.318], [-1.923, -5.552, 4.318], [-3.846, -8.883, 4.318], [-5.77, -5.552, 4.318], [0.0, -2.221, 4.318], [-3.846, -2.221, 4.318], [-5.77, -7.773, 5.104], [0.0, -4.442, 5.104], [-1.923, -7.773, 5.104], [-3.846, -4.442, 5.104], [-5.77, -1.11, 5.104], [-1.923, -1.11, 5.104], [-1.921, -7.784, 7.425], [-5.774, -7.766, 7.419], [-0.003, -4.448, 7.425], [-3.831, -4.446, 7.43], [-3.839, -6.664, 8.159], [-0.001, -6.664, 8.171], [-5.765, -3.48, 8.312], [-1.913, -3.509, 8.415], [-2.024, -9.91, 8.433], [-5.712, -9.886, 8.402], [-5.792, -1.161, 7.59], [-1.943, -1.139, 8.41], [-3.801, -6.543, 10.489], [0.032, -6.54, 10.505], [-5.704, -9.094, 10.651], [-1.888, -8.881, 10.614], [-5.746, -4.312, 10.591], [-1.884, -4.169, 10.72], [-5.532, -0.751, 10.77], [-2.023, -0.941, 10.876], [-5.73, -6.616, 11.839], [-1.885, -6.592, 11.872], [-3.794, -8.588, 11.962], [0.043, -8.632, 11.908], [-3.818, -4.607, 12.026], [0.043, -4.601, 12.044], [0.066, -1.04, 12.191], [-5.733, -2.587, 12.206], [-3.799, -0.594, 12.522], [-1.87, -2.621, 12.56], [-5.68, -8.53, 13.844], [-3.883, -6.632, 13.892], [0.118, -6.648, 13.838], [-5.697, -4.825, 13.91], [-1.946, -8.369, 13.922], [-1.935, -4.892, 13.943], [-5.993, -0.48, 14.017], [0.259, -2.769, 14.059], [-1.592, -0.456, 13.994], [-4.061, -2.8, 14.032], [-3.811, -0.61, 15.457], [-3.823, -8.6, 15.841], [-1.887, -2.647, 15.488], [-5.748, -6.65, 15.743], [0.036, -4.677, 15.68], [-5.736, -2.667, 15.976], [0.04, -0.621, 15.962], [-3.828, -4.65, 15.842], [0.041, -8.59, 15.645], [-1.902, -6.631, 15.779], [-0.212, -2.72, 17.503], [-2.049, -0.625, 17.468], [-5.928, -4.776, 17.569], [-1.69, -8.64, 17.493], [-3.856, -6.617, 17.508], [-5.539, -0.591, 17.448], [-5.962, -8.527, 17.56], [-3.569, -2.583, 17.444], [0.035, -6.638, 17.576], [-1.748, -4.61, 17.512], [-5.738, -2.632, 19.04], [0.038, -0.63, 19.092], [-3.825, -4.625, 19.13], [0.014, -8.635, 19.488], [-1.926, -6.635, 19.256], [0.005, -4.618, 19.506], [-1.907, -2.638, 19.409], [-5.77, -6.633, 19.478], [-3.818, -0.624, 19.303], [-3.827, -8.621, 19.113], [-2.18, -4.669, 21.096], [-3.992, -2.636, 21.035], [-0.182, -6.645, 21.083], [-5.759, -0.638, 21.019], [-5.5, -8.727, 21.049], [0.202, -2.482, 20.983], [-1.909, -0.666, 21.042], [-5.519, -4.546, 21.042], [-2.178, -8.636, 21.095], [-3.714, -6.643, 21.111], [0.008, -4.598, 22.586], [-1.906, -2.612, 22.703], [-5.783, -6.629, 22.661], [-3.828, -0.628, 22.844], [-3.844, -8.667, 23.052], [-1.924, -6.635, 23.044], [-3.847, -4.591, 23.054], [0.008, -8.642, 22.654], [-5.764, -2.614, 22.878], [0.005, -0.63, 22.819]]}, "structure_relaxed_in_r2scan": {"lattice_angstrom": [[-7.693, 0.0, 0.0], [1.923, -9.993, 0.0], [0.02, -4.282, 38.721]], "species": ["V", "V", "V", "V", "V", "V", "V", "V", "V", "V", "Ir", "Ir", "Ir", "Ir", "Ir", "Ir", "Ir", "Ir", "Ir", "Ir", "Si", "Si", "Si", "Si", "Si", "Si", "Si", "Si", "Si", "Ir", "Ir", "Si", "Si", "Si", "Si", "Si", "Si", "Si", "Si", "Si", "Si", "Si", "Si", "Si", "Si", "Si", "Si", "Si", "Si", "Si", "Si", "Si", "Si", "Si", "Si", "Si", "Si", "Si", "Si", "Si", "Si", "Si", "Si", "Si", "Si", "Si", "Si", "Si", "Si", "Si", "Si", "Si", "Si", "Si", "Si", "Si", "Si", "Si", "Si", "Si", "Si", "Si", "Si", "Si", "Si", "Si", "Si", "Si", "Si", "Si", "Si", "Si", "Si", "Si", "Si", "Si", "Si", "Si", "Si", "Si", "Si", "Si", "Si", "Si", "Si", "Si", "Si", "Si", "Si", "Si", "Si", "Ir", "Ir", "Ir", "Ir", "Ir", "Ir", "Si", "Ir", "Ir", "Ir", "V", "V", "V", "V", "V", "V", "V", "V", "V", "V", "Ir", "Ir", "Ir", "Ir", "Ir", "Ir", "Ir", "Ir", "Ir", "Ir", "V", "V", "V", "V", "V", "V", "V", "V", "V", "V", "Ir", "Ir", "Ir", "Ir", "Ir", "Ir", "Ir", "Ir", "Ir", "Ir", "V", "V", "V", "V", "V", "V", "V", "V", "V", "V", "Ir", "Ir", "Ir", "Ir", "Ir", "Ir", "Ir", "Ir", "Ir", "Ir"], "cartesian_positions_angstrom": [[-1.717, -0.205, -14.218], [-3.694, -2.401, -14.218], [-6.055, -0.232, -14.176], [-1.864, -8.173, -14.162], [-1.723, -4.436, -14.148], [-0.202, -2.374, -14.126], [-3.831, -6.481, -14.085], [1.836, -8.282, -14.133], [-6.022, -4.566, -14.123], [-0.035, -6.406, -14.106], [-3.849, -0.343, -12.702], [-1.996, -2.333, -12.322], [-0.056, -0.324, -12.227], [-5.803, -2.373, -12.541], [-3.881, -4.36, -12.581], [-3.863, -8.348, -12.258], [-0.026, -8.348, -12.225], [-1.963, -6.306, -12.091], [-0.027, -4.365, -12.075], [-5.781, -6.348, -11.976], [-5.547, -0.598, -11.058], [-1.903, -8.438, -10.87], [-0.022, -2.293, -10.908], [-2.352, -0.591, -10.714], [-2.23, -4.178, -10.829], [-5.77, -8.402, -10.702], [-5.536, -4.134, -10.886], [-3.84, -6.375, -10.61], [-0.054, -6.366, -10.61], [-0.444, -0.231, -9.332], [-3.659, -8.921, -9.416], [-3.705, -0.244, -8.469], [-2.073, -3.755, -8.494], [-5.594, -3.689, -8.544], [-3.854, -6.802, -8.305], [-0.02, -6.818, -8.267], [-0.004, -2.693, -8.614], [0.084, -9.107, -7.588], [-3.827, -2.406, -7.564], [-5.773, -5.752, -7.453], [-1.944, -5.794, -7.417], [-3.805, -9.671, -7.233], [0.081, -0.966, -7.099], [0.0, -2.221, -5.104], [0.0, -8.883, -5.104], [-3.846, -2.221, -5.104], [-3.846, -8.883, -5.104], [-5.77, -5.552, -5.104], [-1.923, -5.552, -5.104], [-5.77, -1.11, -4.318], [-5.77, -7.773, -4.318], [-1.923, -1.11, -4.318], [-1.923, -7.773, -4.318], [-3.846, -4.442, -4.318], [0.0, -4.442, -4.318], [-5.77, -1.11, -1.963], [-5.77, -7.773, -1.963], [-1.923, -1.11, -1.963], [-1.923, -7.773, -1.963], [-3.846, -4.442, -1.963], [0.0, -4.442, -1.963], [-3.846, 0.0, -1.178], [-3.846, -6.662, -1.178], [0.0, 0.0, -1.178], [0.0, -6.662, -1.178], [-1.923, -3.331, -1.178], [-5.77, -3.331, -1.178], [-3.846, 0.0, 1.178], [-3.846, -6.662, 1.178], [0.0, 0.0, 1.178], [0.0, -6.662, 1.178], [-1.923, -3.331, 1.178], [-5.77, -3.331, 1.178], [0.0, -8.883, 1.963], [-1.923, -5.552, 1.963], [-3.846, -8.883, 1.963], [-5.77, -5.552, 1.963], [0.0, -2.221, 1.963], [-3.846, -2.221, 1.963], [0.0, -8.883, 4.318], [-1.923, -5.552, 4.318], [-3.846, -8.883, 4.318], [-5.77, -5.552, 4.318], [0.0, -2.221, 4.318], [-3.846, -2.221, 4.318], [-5.77, -7.773, 5.104], [0.0, -4.442, 5.104], [-1.923, -7.773, 5.104], [-3.846, -4.442, 5.104], [-5.77, -1.11, 5.104], [-1.923, -1.11, 5.104], [-1.926, -7.784, 7.422], [-5.763, -7.763, 7.433], [-0.013, -4.448, 7.427], [-3.819, -4.436, 7.423], [-3.831, -6.644, 8.177], [-0.011, -6.659, 8.191], [-5.763, -3.473, 8.309], [-1.916, -3.383, 8.33], [-1.91, -9.953, 8.341], [-5.775, -9.929, 8.34], [-5.775, -1.145, 7.618], [-1.914, -1.109, 7.558], [-3.817, -6.552, 10.496], [-0.015, -6.558, 10.516], [-5.816, -9.332, 10.651], [-1.876, -9.029, 10.558], [-5.763, -4.345, 10.559], [-1.922, -4.059, 10.641], [-5.592, -0.788, 10.741], [-2.053, -0.915, 10.86], [-5.76, -6.584, 11.922], [-1.923, -6.592, 11.979], [-3.833, -8.585, 11.835], [-0.013, -8.573, 11.901], [-3.825, -4.597, 11.976], [-0.004, -4.593, 11.978], [0.038, -1.196, 12.135], [-5.737, -2.62, 12.172], [-3.842, -0.606, 12.518], [-1.904, -2.623, 12.528], [-5.67, -8.54, 13.83], [-3.95, -6.598, 13.868], [0.14, -6.591, 13.849], [-5.727, -4.787, 13.92], [-2.018, -8.447, 13.857], [-1.94, -4.849, 13.882], [-6.026, -0.558, 13.994], [0.212, -2.813, 14.024], [-1.623, -0.465, 13.964], [-4.052, -2.815, 13.992], [-3.824, -0.617, 15.462], [-3.838, -8.605, 15.775], [-1.916, -2.646, 15.485], [-5.757, -6.642, 15.853], [0.006, -4.689, 15.677], [-5.751, -2.642, 15.922], [0.024, -0.636, 15.904], [-3.842, -4.664, 15.811], [0.015, -8.583, 15.579], [-1.914, -6.635, 15.642], [-0.274, -2.715, 17.478], [-2.093, -0.632, 17.448], [-5.91, -4.678, 17.488], [-1.738, -8.644, 17.469], [-3.619, -6.632, 17.482], [-5.52, -0.578, 17.43], [-5.983, -8.646, 17.48], [-3.554, -2.578, 17.442], [-0.197, -6.667, 17.534], [-1.799, -4.64, 17.509], [-5.76, -2.632, 18.985], [0.016, -0.646, 19.067], [-3.852, -4.644, 19.125], [0.004, -8.638, 19.434], [-1.918, -6.653, 19.463], [-0.007, -4.64, 19.424], [-1.925, -2.642, 19.441], [-5.761, -6.652, 19.112], [-3.832, -0.643, 19.353], [-3.845, -8.624, 19.083], [-2.143, -4.668, 21.045], [-4.083, -2.7, 20.995], [0.262, -6.638, 21.037], [-5.877, -0.635, 20.978], [-5.546, -8.629, 21.027], [0.245, -2.555, 20.957], [-1.784, -0.617, 21.01], [-5.59, -4.655, 21.026], [-2.185, -8.671, 21.04], [-4.05, -6.651, 21.068], [-0.006, -4.638, 22.603], [-1.919, -2.626, 22.603], [-5.777, -6.662, 23.026], [-3.835, -0.653, 22.701], [-3.843, -8.686, 22.978], [-1.91, -6.655, 22.653], [-3.853, -4.619, 22.971], [-0.001, -8.639, 22.653], [-5.779, -2.629, 22.841], [0.003, -0.649, 22.819]]}}], "notes_on_the_results": {"notes": ["in 1 of its 3 cells the two crystals have mixed, so the interface isn't abrupt: the barrier there is that of the mixed layer found, and not of the contact's own crystal and face, and the interface energy includes the heat of that reaction, as far as this thin cell and short search let it go", "the search could add or remove atoms at the chemical potentials given, as if from a reservoir, and the interface energy includes what that gained; had the two crystals been their only source, with pure elements left over, the same cells would give 0.75 J/m², or less if those elements reacted in turn"]}, "run_times": ["structure search with the learned potential PET-MAD, 8 runs (113 to 206 atoms): 570 to 1,264 s each on 16 vCPUs (AMD EPYC, Intel Xeon).", "r²SCAN relaxation in our DFT code, 3 runs (159 to 181 atoms): 376 to 494 s each on 16 vCPUs (AMD EPYC, Intel Xeon).", "r²SCAN single point in our DFT code (159 atoms): 564 s on 16 vCPUs (AMD EPYC).", "r²SCAN single point in our DFT code, 2 runs (159 to 181 atoms): 140 to 293 s each on 16 vCPUs (AMD EPYC, Intel Xeon)."]}